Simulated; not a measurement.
{"material": "amorphous Al₅₁Hf₄₉ oxide", "nominal_atomic_percent": {"Al": 18.58, "Hf": 17.85, "O": 63.57}, "how_its_cells_were_made": "The learned potential PET-MAD-S 1.6 cooled 6 melts of about 97 atoms (starting temperature 3900 to 4400 K) at 86 to 97 K/ps, with its pressure corrected to DFT's, to 45% of their starting temperature, and then to 300 K in a few ps. VASP, in r²SCAN+rVV10 without spin, then relaxed each glass's atoms and volume at 0 K. Springs kept the hot anions from pairing. So fast a quench leaves more disorder than a real glass has, and the composition may really crystallise or unmix.", "cell": "Number 5 of 6. One cell's values scatter about the glass's.", "atoms_in_the_cell": {"Al": 18, "Hf": 17, "O": 61}, "structure": {"method": "A learned potential's quench, last relaxed in r²SCAN+rVV10 by our DFT code.", "cubic_cell_side_angstrom": 10.259, "positions_angstrom": {"Al": [[5.25, 9.36, 4.69], [0.98, 0.99, 4.25], [5.02, 2.33, 6.76], [0.93, 10.06, 9.51], [2.36, 3.56, 2.76], [4.82, 3.1, 9.87], [4.99, 8.55, 1.85], [1.12, 6.21, 2.26], [9.08, 1.86, 9.11], [3.84, 0.28, 0.03], [0.49, 3.95, 4.64], [6.48, 1.15, 3.05], [3.51, 0.64, 3.07], [4.1, 10.11, 7.39], [8.95, 6.28, 0.15], [8.37, 9.38, 4.43], [1.24, 1.64, 1.15], [7.18, 10.0, 7.6]], "Hf": [[1.55, 4.31, 9.71], [1.5, 2.38, 7.18], [2.87, 7.79, 4.87], [2.49, 7.62, 9.65], [6.29, 7.35, 9.4], [4.31, 5.61, 1.16], [0.06, 9.25, 6.7], [5.43, 4.32, 4.43], [0.44, 8.97, 2.48], [7.62, 9.86, 0.76], [0.26, 6.17, 7.28], [7.44, 6.91, 6.07], [7.39, 4.21, 7.96], [3.97, 5.2, 7.34], [7.85, 6.91, 2.73], [8.4, 2.15, 5.51], [7.46, 3.47, 1.42]], "O": [[5.82, 4.19, 0.65], [8.47, 10.14, 6.4], [2.37, 10.12, 4.17], [1.71, 7.57, 3.2], [0.78, 0.52, 7.85], [0.17, 1.64, 5.72], [8.33, 5.26, 1.62], [2.72, 3.7, 8.11], [1.07, 3.4, 1.24], [4.54, 6.28, 9.22], [5.72, 0.64, 7.14], [3.67, 6.18, 5.63], [1.34, 8.92, 0.67], [5.37, 3.47, 8.21], [3.91, 4.64, 2.94], [8.62, 5.29, 6.76], [9.1, 3.51, 4.28], [1.23, 4.92, 3.37], [4.16, 3.67, 5.86], [8.65, 9.02, 2.54], [6.71, 5.86, 4.23], [7.55, 5.76, 9.3], [8.12, 7.87, 0.2], [7.78, 0.81, 4.18], [3.77, 7.56, 0.99], [4.45, 8.23, 3.6], [3.85, 9.95, 1.66], [0.88, 8.46, 8.58], [6.64, 8.29, 7.68], [6.25, 3.0, 3.13], [9.92, 6.99, 1.73], [6.04, 5.64, 6.94], [2.21, 6.12, 8.23], [4.98, 0.78, 4.08], [7.56, 1.46, 1.6], [3.59, 9.32, 8.9], [2.22, 0.98, 10.07], [0.54, 0.78, 2.53], [7.9, 0.35, 9.08], [8.76, 7.37, 4.47], [9.97, 0.84, 0.11], [5.04, 1.44, 10.01], [1.71, 2.69, 4.23], [5.85, 9.07, 0.08], [4.09, 9.02, 6.04], [9.12, 7.68, 7.13], [8.45, 2.48, 7.5], [6.79, 8.68, 5.03], [1.24, 7.64, 6.09], [10.21, 5.68, 9.3], [10.2, 9.61, 4.57], [6.31, 9.69, 2.41], [8.08, 3.2, 9.81], [6.54, 3.05, 5.85], [0.84, 4.42, 6.3], [0.4, 2.89, 8.81], [2.94, 2.0, 2.16], [3.45, 4.0, 0.21], [2.04, 5.94, 0.78], [3.36, 1.41, 7.01], [6.02, 6.88, 1.68]]}}, "density": {"method": "The volume that VASP's r²SCAN+rVV10 gave after the learned potential's quench.", "known_error": "It was 4% from the measured density (root mean square) in 45 oxide glasses and dense films.", "g_per_cm3": 6.91}, "thermal_conductivity": {"method": "Calculated by the harmonic theory of Allen and Feldman, in r²SCAN+rVV10 without spin, by our plane-wave PAW DFT code. That relaxed the cell's atoms again at its volume, to 0.003 eV/Å, and found its force constants by perturbation theory, at 500 eV and Γ. They were interpolated to 4×4×4 wavevectors, with the long-ranged forces of the Born charges. A mode's diffusivity sums its couplings to the others by the heat flux, and we gave that sum's delta function a Gaussian's standard deviation of 1.4 meV, which is four spacings of the lower half of the modes. The modes have Bose–Einstein statistics, and the structure is frozen at every temperature. Anharmonicity, the long free paths of sound waves, any electrons' heat and a film's interfaces are left out.", "known_error": "It usually reads low, and it failed its check on films. For about 55 bulk oxide glasses at room temperature, it gave a median 0.8 of the measured value, and 0.65 to 1.1 for eight in ten. About a quarter of those were measured as diffusivities, which we multiplied by our own heat capacities. For 19 oxide and nitride films the median was 0.8 too, but that range was 0.5 to 1.6, and it predicted the changes between one laboratory's films no better than assuming none. In–Zn and In–Ga–Zn oxides read 0.45 to 0.75, and no oxide of Hf or Zr could be checked. Other temperatures are nearly unchecked, and the cold values can be much lower still, as Si₃N₄'s was at 100 K.", "at_300_k_w_per_m_k": 0.891, "along_x_y_and_z_at_300_k_w_per_m_k": [0.845, 0.911, 0.918], "by_temperature_w_per_m_k": {"100 K": 0.375, "150 K": 0.552, "200 K": 0.697, "250 K": 0.808, "300 K": 0.891, "400 K": 1.0, "500 K": 1.06, "600 K": 1.1}}, "dielectric_response": {"method": "Perturbation theory in r²SCAN+rVV10 by our DFT code, on a shifted 2×2×2 mesh, with the ions' part from the harmonic modes at Γ. One soft mode can dominate that part in a cell.", "known_error": "These weren't themselves checked against measurements. In 356 oxide cells both constants were a median 2% above those of a method in VASP, whose static constant erred by about 25% against measured oxides. That one was 1.6 to 1.8 times too high for five of nine films with much La or Zr, and only 0.4 to 0.6 of the four highest measured constants, those of Nb₂O₅, SrTa₂O₆, LaLuO₃ and a bismuth borate.", "electronic_dielectric_constant": 3.75, "static_dielectric_constant": 14.5, "mean_born_charges_e": {"Al": 2.93, "Hf": 4.82, "O": -2.21}}, "run_times": ["r²SCAN+rVV10 relaxation, perturbation theory with a field and Allen–Feldman sums in our DFT code (96 atoms): 553 s on 16 vCPUs (AMD EPYC)."]}